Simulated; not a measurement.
{"formula": "Ti3RhC2", "space_group": "P6_3/mmc", "property": "orbital make-up of the electronic states", "method": {"name": "r²SCAN, with Löwdin's projections of the states", "program": "our DFT code", "known_error": "In our tests on 61 crystals, our DFT code and VASP agreed within 0.05 eV on a centre and 1 point on a share nine times in ten, but another choice of orbitals often changes a share by 10 to 60% of itself, and typically moves a centre by 0.1 eV, or by 0.3 for an early metal's d and 0.7 for a metal's p."}, "notes": ["Our DFT code projects the states on free atoms' orbitals, made orthogonal by Löwdin's method, and our own script averages over energy, so counts and shares are approximate.", "A shell's centre is the mean energy of the middle 80% of its filled states, over all its element's atoms, and its marks are the means around their 10% and 90% points. Its count includes its share of the bonds, so a formally empty shell has one too.", "Energies are from the Fermi level, and states are counted down to −12 eV, or −17 for Ti 3d and C 2p. A shell may have gaps between its marks, so its centre is a mean and needn't be a level. Weight in a distant band can pull a mark far out, and the centre too.", "Densities of states are of both spins, and are converged to about 5%, except beside narrow peaks and in dips. Those at the Fermi level are averaged over about 0.1 eV, so beside a steep edge they take in its tail.", "The rest of the states lies in shells that aren't named, such as most elements' outer s, or in no orbital, as between the atoms. Most metals' empty p shells aren't projected on, so their neighbours' counts and shares take in part of that weight."], "structure": {"cell": {"a": 3.041, "c": 17.756}, "sites": [["Ti", "2a", 0, 0, 0], ["Ti", "4f", "1/3", "2/3", 0.1362], ["Rh", "2b", 0, 0, 0.25], ["C", "4f", "1/3", "2/3", 0.5728]], "relaxed_in": "r²SCAN", "starting_structure": "a calculated one, made by putting other elements into a structure from the Materials Project or the Crystallography Open Database and relaxing it with the learned potential PET-OMat"}, "values": {"filled_shells": {"Ti 3d": {"electrons_per_atom": 2.8, "centre_eV": -2.97, "lower_mark_eV": null, "upper_mark_eV": -0.6}, "Rh 4d": {"electrons_per_atom": 8.4, "centre_eV": -2.77, "lower_mark_eV": -4.2, "upper_mark_eV": -1.2}, "C 2p": {"electrons_per_atom": 3.4, "centre_eV": -3.49, "lower_mark_eV": -5.2, "upper_mark_eV": -2.0}}, "states_at_the_fermi_level_per_eV_per_atom": 0.31, "mean_states_per_eV_per_atom_in_ranges_from_the_fermi_level": {"−1.5 to 0 eV": 0.37, "−0.3 to 0 eV": 0.31, "0 to 0.3 eV": 0.46, "0 to 1.5 eV": 0.54}, "shares_at_the_fermi_level_percent": {"Ti 3d": 58, "Rh 4d": 23, "C 2p": 4, "the rest": 15}, "states_at_the_fermi_level_per_eV_per_atom_of_its_element": {"Ti 3d": 0.35, "Rh 4d": 0.43, "C 2p": 0.041}}, "ground_state": {"method": "r²SCAN", "program": "our DFT code", "energy_above_hull_meV_per_atom": 50, "magnetic_order": "none"}, "notes_on_the_results": {"notes": ["Part of Ti 3d lies far down, among the s bands, which pull its lower mark down to −7.2 eV, so that isn't given as a value.", "Within 1.5 eV of the Fermi level the density of states, per eV and atom and averaged over about 0.1 eV, is highest (0.99) at the upper end of that range. Within 1.5 eV of the Fermi level it is lowest (0.22) at −1.05 eV."]}, "run_times": {"this_property": ["Our DFT code, r²SCAN single point with density of states (12 atoms, 507 k-points, 2,500-point k-mesh for the density of states): 16 s on 16 vCPUs (AMD EPYC)."]}}